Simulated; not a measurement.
{"formula": "NdFe4P12", "space_group": "Im-3", "property": "Mössbauer parameters", "of": {"nucleus": "57Fe"}, "method": {"name": "r²SCAN", "program": "our DFT code", "known_error": "In our tests its isomer shifts missed 37 measured ones by 0.07 mm/s on average, and its splittings were typically a quarter off, but far more in FeSi, FeP and FeSe and where d orbitals are nearly degenerate."}, "notes": ["The parameters are for atoms at rest. Velocities are for the γ ray of 14.41 keV. The splitting has the sign of eQVzz, for the excited level's tabulated quadrupole moment Q of +160 mb (Stone, IAEA, INDC(NDS)-0833, 2021).", "The remaining notes are on the crystal's structure and ground state.", "Nd is calculated as trivalent, with its 4f electrons held in the core, so their moment and levels are left out. Its PAW file is pslibrary's, regenerated with an added f projector that was set by agreement with VASP.", "r²SCAN puts the magnetic metals Cr, Fe and Co too low in energy beside many of their compounds, so one that has been made can seem unstable, most of all where that element is among its competing phases."], "values": {"sites": {"Fe": {"isomer_shift_mm_per_s": 0.02, "quadrupole_splitting_mm_per_s": 0.48, "Vzz_1e21_V_per_m2": 2.89, "asymmetry": 0, "Vzz_axis": "along ⟨111⟩"}}}, "structure": {"cell": {"a": 7.788}, "sites": [["Nd", "2a", 0, 0, 0], ["Fe", "8c", 0.25, 0.25, 0.25], ["P", "24g", 0, 0.1508, 0.3533]], "relaxed_in": "r²SCAN", "starting_structure": "a measured one from the Crystallography Open Database"}, "ground_state": {"method": "r²SCAN", "program": "our DFT code", "energy_above_hull_meV_per_atom": 15, "magnetic_order_without_4f_moments": "none"}, "notes_on_the_results": {"notes": ["By Löwdin's projections, Fe's d orbitals hold 7.11 electrons, and dxy + dx²−y² − (dxz + dyz)/2 − dz² is −0.04, with z along the axis of Vzz. These counts move charge from anions to cations, so they compare only between sites with like neighbours, and to about 0.03 electron. A positive imbalance makes Vzz more positive, but uneven p orbitals, which aren't counted, often outweigh it.", "The isomer shift is against α-iron, at room temperature, from the density at the nucleus by a straight line that is fitted to the measured shifts of 37 sites. Any hyperfine field from the 4f moments of Nd is left out."]}, "run_times": {"this_property": ["Our DFT code, r²SCAN single point with electric field gradients (17 atoms, 864 k-points): 9 s on 16 vCPUs (AMD EPYC).", "Our DFT code, r²SCAN single point with electric field gradients (17 atoms, 8×8×8 k-mesh): 20 s on 4 vCPUs (AMD EPYC).", "Our DFT code, r²SCAN single point (17 atoms, 8×8×8 k-mesh): 26 s on 4 vCPUs (AMD EPYC).", "Together these used 5.5 vCPU-minutes."]}}